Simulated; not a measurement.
{"formula": "KBi4F13", "space_group": "I-4", "property": "point defect", "of": {"defect": "Bi on K's site"}, "method": {"name": "r²SCAN supercell at one k-point, searched from several starting structures in PBEsol, corrected for its size, and set against HSE06's band edges", "program": "VASP 6.6.1, with our DFT code for the band edges and the permittivity, and pydefect 0.10.1 for the correction"}, "notes": ["Charges from +4 to −4 were calculated, in a supercell of 72 atoms whose images lie 11.1 Å apart. There, at one mean-value k-point, away from Γ, VASP relaxed 34 defect structures with PBEsol, and then, with r²SCAN, the best at each charge that the defect held. A relaxation stops, often at its first step in the second functional, once it is predicted to gain under 4 meV more in the first or 8 meV in the second, and that gain is counted. One that runs out of steps may have up to 50 meV left. The size correction (after Kumagai and Oba) uses a static permittivity of 19 to 31 by axis.", "The band edges are HSE06's, by our DFT code, 6.6 eV apart. Aligned by the mean electrostatic potential, HSE06's valence-band top lies 0.66 eV below r²SCAN's, and its conduction-band bottom 0.25 eV above r²SCAN's, whose gap is 5.69 eV with the supercell's settings. These values leave out spin–orbit coupling, which narrows the ground state's gap by 0.80 eV. Unless it is said below, a deep level stays put while those edges move, so its depth changes by that edge's shift.", "Only the nearest neighbours are listed, so longer bonds may be left out.", "The remaining notes are on the crystal's structure and ground state.", "Without spin–orbit coupling, the gap in r²SCAN of a compound of Pb, Bi or Po can be far wider than the real one, as it is in PbTe and Bi₂Te₃.", "With spin–orbit coupling a gap in r²SCAN is usually too narrow, so it needn't be nearer the real one than the gap without."], "caution": "Some of these results are doubtful; see the notes after them.", "structure": {"cell": {"a": 9.131, "c": 6.227}, "sites": [["K", "2a", 0, 0, 0], ["Bi", "8g", 0.0552, 0.2998, 0.5072], ["F", "2c", 0, 0.5, 0.25], ["F", "8g", 0.0636, 0.3579, 0.893], ["F", "8g", 0.0879, 0.8561, 0.6723], ["F", "8g", 0.118, 0.7664, 0.2759]], "relaxed_in": "r²SCAN", "starting_structure": "a guess, made by putting other elements into another crystal's structure, and relaxing or resizing it with learned potentials"}, "values": {"stable_charges": null, "transition_levels": null, "formation_energy_with_fermi_level_at_valence_band_top_eV": null, "formation_energy_with_fermi_level_in_mid_gap_eV": null}, "ground_state": {"method": "r²SCAN", "program": "our DFT code", "energy_above_hull_meV_per_atom": 0, "magnetic_order": "none"}, "notes_on_the_results": {"notes": ["The defect's levels aren't settled, since at a charge of −4 the whole cell rearranged. Started from the same rearrangement, the perfect supercell gains nothing that matters in PBEsol, so the rearrangement is the defect's own, and reaches too far for this cell.", "The study goes on without counting those runs of the defect, so none of the numbers below is settled. That leaves no calculated state at a charge of −4, though one there may be stable. It may lie far lower, so any formation energy below may be far too high, and any charge beyond those that were calculated is a guess. As the Fermi level rises through the gap, the defect's charge goes from +4 to +2, then 0, then −2, then −3. (+4/+2) lies 0.81 eV above the valence-band top and 5.80 eV below the conduction-band bottom. It takes more than one electron at once (negative U), and there the charge +3 lies 0.10 eV higher with its electron self-trapped (and its self-interaction taken out). (+2/0) lies 4.81 eV above the valence-band top and 1.80 eV below the conduction-band bottom. It takes more than one electron at once, but there the charge +1 lies 0.00 eV higher, so near that a negative U isn't shown. (0/−2) lies 4.86 eV above the valence-band top and 1.74 eV below the conduction-band bottom. It takes more than one electron at once (negative U), and there the charge −1 lies 0.15 eV higher. (−2/−3) lies 5.68 eV above the valence-band top and 0.92 eV below the conduction-band bottom.", "At a charge of +4, it has 8 F at 2.21 to 3.08 Å, where K had 8 F at 2.56 to 2.94 Å, and 4 F atoms have moved 0.5 to 0.7 Å off their sites. At a charge of +2, it has 8 F at 2.24 to 2.87 Å, where K had 8 F at 2.56 to 2.94 Å, and 2 F atoms have moved 0.7 Å towards the defect's site. At a charge of 0, it has 6 F at 2.29 to 3.06 Å, where K had 8 F at 2.56 to 2.94 Å (of which 2 F are now 2.89 to 3.57 Å away), and lies 0.6 Å off the site, and one Bi atom has moved 0.8 Å towards the defect's site. At a charge of −2, it has 4 F at 2.33 to 2.93 Å, where K had 8 F at 2.56 to 2.94 Å (of which 5 F are now 3.05 to 3.98 Å away), and lies 1.1 Å off the site, and one F atom has moved 0.9 Å away from the defect's site. At a charge of −3, with one unpaired electron and 68% of the atoms' spin on one Bi, it has 6 F at 2.69 to 3.15 Å and 2 Bi at 2.98 to 3.07 Å, where K had 8 F at 2.56 to 2.94 Å (of which 3 F are now 3.32 to 3.77 Å away), and lies 0.9 Å off the site, and 2 F atoms have moved 0.9 to 1.1 Å off their sites.", "Formation energy, not settled: −0.99 eV with the Fermi level in mid-gap (−9.21 eV at the valence-band top and −2.38 eV at the conduction-band bottom), under the conditions of growth that favour the defect most, with chemical potentials, counted from the elements at 0 K, of 0.00 eV for Bi and −3.09 eV for K, in equilibrium with elemental Bi and solid BiF₃ from the Materials Project. Under the conditions that favour it least, it costs 4.90 eV more. Where the energy is below zero, the defect would form until it had moved the Fermi level.", "At a charge of −2 the defect can capture a hole from the valence-band top, which frees 4.71 eV. Its luminescence isn't settled, since its levels aren't, so these numbers are only for information. The atoms then move, by 12.8 amu^½ Å in mass-weighted distance, and give 1.63 eV to phonons, so the emission peaks at 3.08 eV. Of that relaxation, 0.50 eV is the correction for the cell's size, mostly for the ions' polarisation beyond it. The motion and its forces are only those within the cell. By the forces that set off that motion, the phonons' mean energy is 25 meV, and so the Huang–Rhys factor is 64. That makes the band 0.48 eV wide at half its height in the cold, and 0.71 eV at 300 K. The two states' parabolas cross 1.5 eV up, which is the classical barrier to capture without light. Any error in HSE06's gap passes into these energies. This capture is at the level (−1/−2), 4.71 eV above the valence-band top and 1.90 eV below the conduction-band bottom. That isn't among the levels above, since the state at a charge of −1 misses being stable by 0.15 eV where it comes nearest. In that state, with one unpaired electron and 76% of the atoms' spin on one Bi, it has 5 F at 2.34 to 2.99 Å, where K had 8 F at 2.56 to 2.94 Å (of which 3 F are now 2.90 to 3.62 Å away), and lies 0.6 Å off the site, and one Bi atom has moved 0.8 Å towards the defect's site.", "At a charge of −4 at least one starting structure didn't settle, or rearranged the whole cell, and is left out.", "These further numbers aren't settled. A state at a charge of −4 isn't counted, since the whole cell rearranged. If it is counted, then by r²SCAN's own states, at +4, +2, +1, 0, −1, −2, −3 and −4, without the trapped one, (−2/−4) lies 1.69 eV below the conduction-band bottom."], "on_the_method": {"known_error": "This sort of defect wasn't checked systematically, but donors' levels deeper than 0.1 eV were 0.4 eV from measured ones on average, and anion vacancies' 0.6 eV; formation energies were 0.5 eV off for Schottky and Frenkel pairs, nearly all in halides, and a like calculation of neutral oxygen vacancies was 0.8 eV off."}}, "run_times": {"this_property": ["Our DFT code, HSE06 single point with band energies (18 atoms, 3×3×3 k-mesh, bands at 3 k-points): 64 s on 16 vCPUs (Intel Xeon).", "Our DFT code, r²SCAN single point with band energies (18 atoms, 5×5×5 k-mesh, bands at 4 k-points): 26 s on 4 vCPUs (Intel Xeon).", "Our DFT code, r²SCAN DFPT Γ-point phonons, permittivity and Born charges with their ground state (18 atoms, 32 k-points, further k-points of its own for the field's response): 33 s on 16 vCPUs (AMD EPYC).", "pydefect, finite-size charge corrections, 44 runs: 2 to 4 s each on 4 vCPUs, summing to 1.8 min.", "Its runs, timed or not, include those on the perfect crystal, and any on an element, but not those behind its hull of competing phases."]}}